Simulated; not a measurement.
{"formula": "Sc2InS4", "space_group": "Fd-3m", "property": "electric field gradients and quadrupole couplings", "method": {"name": "r²SCAN", "program": "dft", "known_error": "In our tests on 74 crystals, 83 quadrupole couplings of various elements lay typically 10% from the measured ones, and within 25% four times in five, though small ones can be far off."}, "notes": ["The gradients are for atoms at rest. Vzz is the tensor's principal value of largest size. A coupling is the size of eQVzz/h, for the isotope's tabulated quadrupole moment Q (Stone, IAEA, INDC(NDS)-0833, 2021).", "Spin–orbit coupling is left out, which can move the gradients at and beside In. In our tests it moved some heavy elements' by next to nothing, and Bi's in Bi₂Se₃ by over half."], "caution": "Some of these results are doubtful; see the notes after them.", "structure": {"origin_choice": 2, "cell": {"a": 10.817}, "sites": [["Sc", "16c", 0, 0, 0], ["In", "8b", 0.375, 0.375, 0.375], ["S", "32e", 0.2396, 0.2396, 0.2396]], "relaxed_in": "r²SCAN", "starting_structure": "a calculated one from the Alexandria database"}, "values": {"sites": {"Sc": {"Vzz_1e21_V_per_m2": -1.1, "asymmetry": 0.0, "Vzz_axis": "along ⟨111⟩", "isotope": "45Sc", "quadrupole_coupling_size_MHz": 5.85, "highest_NQR_line_MHz": 1.25}, "In": {"Vzz_1e21_V_per_m2": 0.0}, "S": {"Vzz_1e21_V_per_m2": 7.33, "asymmetry": 0.0, "isotope": "33S", "quadrupole_coupling_size_MHz": 12.3, "highest_NQR_line_MHz": 6.15}}}, "ground_state": {"method": "r²SCAN", "program": "dft", "energy_above_hull_meV_per_atom": 59, "magnetic_order": "none"}, "notes_on_the_results": {"notes": ["Among the atoms of Sc, Vzz lies along 4 different directions.", "At S, a coarser mesh of k-points may change the gradient by up to a quarter, or by 0.04 × 10²¹ V/m² where it is small."]}, "run_times": {"this_property": ["r²SCAN single point with electric field gradients, 2 runs (14 atoms): 13 s (7×7×7 k-mesh) and 16 s (9×9×9 k-mesh) on 4 vCPUs (AMD EPYC)."]}}